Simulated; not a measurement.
{"formula": "TmZnSn2", "space_group": "P4/nmm", "property": "relaxed structure and formation energy", "method": {"name": "r²SCAN", "program": "our DFT code", "known_error": "On compounds of trivalent lanthanides with 4f in the core in our tests, it missed measured volumes by 1.5% and five formation enthalpies by 0.1 eV per atom on average. Its competing phases and elements may have used one too. Put on one zero, their energies agreed within 0.13 meV per atom in nine of ten, but about one magnetic run in fifty ended in another state."}, "notes": ["A learned potential took the relaxation's first steps, and DFT finished it. No distortion of lower symmetry was looked for, except any that an order of spins or orbitals brings, so the crystal may be unstable against one.", "The values with spin–orbit coupling rest on a further run, with no atom moved. All the others leave it out. The coupling's change in the states at the Fermi level is from a coarse mesh of k-points, which in our tests left it up to 0.06 per eV per atom off.", "The hull is built from a list of measured and predicted phases of these elements, in the same method. Most of those were relaxed by a learned potential and then loosely by DFT, which in a few left the potential's cell as it was.", "The states at the Fermi level are averaged over about 0.1 eV.", "A label such as Sn1 counts that element's sites, in the structure's order.", "Our list of phases has no other structure of this formula, so none was compared.", "Tm is calculated as trivalent, with its 4f electrons held in the core, so their moment and levels are left out. Its PAW file is pslibrary's, regenerated with an added f projector that was set by agreement with VASP.", "Holding 4f in the core leaves false steps in formation energy from one lanthanide to the next. The energy above the hull mostly cancels these steps. r²SCAN puts grey tin, the reference for Sn, about 0.1 eV per atom too far below white tin, the metal (against the real difference in Mehl et al., arXiv:2010.07168). So a metal's formation energy can be about 0.1 eV too high for each Sn atom, as our fit to measured intermetallics also finds, with a wide scatter. That changes its energy above the hull only where elemental Sn is a competing phase. A frozen 4f shell overstates the lanthanides' contraction. In our r²SCAN tests against measured cells, insulators' volumes were typically 2% too large with Pr or Nd and 1 to 2% too small with Dy to Tm, against 0.5% too large with Y, La or Lu.", "Its values with spin–orbit coupling are our DFT code's without it, plus the changes that VASP finds in r²SCAN, since our DFT code can't add it with our PAW files that hold 4f electrons in the core."], "structure": {"origin_choice": 2, "cell": {"a": 4.3, "c": 9.745}, "sites": [["Tm", "2c", 0.25, 0.25, 0.2496], ["Zn", "2a", 0.75, 0.25, 0], ["Sn", "2b", 0.75, 0.25, 0.5], ["Sn", "2c", 0.25, 0.25, 0.8179]], "relaxed_in": "r²SCAN", "before_relaxation": {"source": "a calculated one from the Materials Project", "space_group": "P4/nmm", "origin_choice": 2, "cell": {"a": 4.341, "c": 9.792}, "sites": [["Tm", "2c", 0.25, 0.25, 0.2505], ["Zn", "2a", 0.75, 0.25, 0], ["Sn", "2b", 0.75, 0.25, 0.5], ["Sn", "2c", 0.25, 0.25, 0.811]]}}, "values": {"formation_energy_eV_per_atom": -0.436, "energy_above_hull_meV_per_atom": 33, "band_gap_eV": 0.0, "states_at_fermi_level_per_eV_per_atom": 0.39, "unenhanced_sommerfeld_coefficient_mJ_per_K2_per_mol_of_atoms": 0.91, "density_g_per_cm3": 8.69, "volume_Å3_per_atom": 22.53, "magnetic_order_without_4f_moments": "none", "formation_energy_with_spin_orbit_eV_per_atom": -0.436, "band_gap_with_spin_orbit_eV": 0.0, "states_at_fermi_level_with_spin_orbit_per_eV_per_atom": 0.39, "dimensions_of_bonding": 3, "is_polar": false, "nearest_neighbours_Å": {"Zn–Sn": 2.79, "Sn–Sn": 3.04, "Tm–Sn": 3.11}, "neighbours": {"Tm": "8 Sn (4 at 3.11 and 4 at 3.25 Å) and 4 Zn at 3.25 Å [distorted cuboctahedron]", "Zn": "4 Sn at 2.79 Å, 4 Zn at 3.04 Å and 4 Tm at 3.25 Å", "Sn1": "4 Sn at 3.04 Å and 4 Tm at 3.25 Å", "Sn2": "4 Zn at 2.79 Å and 4 Tm at 3.11 Å"}, "lowest_mixture_of_other_formulas": [{"formula": "TmZnSn", "space_group": "P6_3/mmc", "share_of_atoms": 0.75, "formation_energy_eV_per_atom": -0.625, "structure_is_from": "the Materials Project"}, {"formula": "Sn", "share_of_atoms": 0.25}], "energy_above_that_mixture_meV_per_atom": 33}, "notes_on_the_results": {"notes": ["The formation energy is relative to hcp Tm (taken without spin, though weak 5d moments would lower it by about 25 meV per atom), hcp Zn and grey Sn.", "The relaxed crystal is itself among the listed phases, one from the Materials Project, and the Materials Project or the COD lists a sample in its space group.", "No lower state came from starting with parallel spins."]}, "run_times": {"relaxation_and_ground_state": ["The learned potential PET-OMat, first guess at the structure, which DFT may not use (8 atoms): 8 s on 4 vCPUs (Intel Xeon).", "Our DFT code, r²SCAN single point, 5 runs (8 atoms): from 11 s (192 k-points, light settings) to 20 s (486 k-points) on 4 vCPUs (AMD EPYC), summing to 67 s.", "Our DFT code, r²SCAN relaxation (8 atoms, 216 k-points, 5 steps): 20 s on 4 vCPUs (AMD EPYC).", "Our DFT code, r²SCAN relaxation (8 atoms, 486 k-points, 5 steps): 13 s on 16 vCPUs (AMD EPYC).", "Our DFT code, r²SCAN single point with band energies (8 atoms, 256 k-points, bands at 126 k-points): 20 s on 4 vCPUs (AMD EPYC)."]}}